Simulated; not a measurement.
{"formula": "WN", "space_group": "P-6m2", "property": "dilute substitutional solute", "of": {"solute": "Ge"}, "method": {"name": "r²SCAN supercell, relaxed in a fixed cell and corrected for its strain", "program": "dft", "known_error": "In pure non-magnetic metals, plain r²SCAN missed 22 measured heats of solution by 0.13 eV on average and up to 0.5, 32 changes of volume by 0.6 Å³ and up to 3.8, with transition metals' the worst, and 18 bindings with a vacancy by 0.07 eV and up to 0.2, and all three heats at saturation were 0.3 to 0.7 eV too high; no compound was checked."}, "notes": ["One atom of Ge took the place of one of W or N in a supercell of 64 atoms that repeats every 9.5 Å, and the atoms were relaxed in the fixed cell. Each of two unlike sites was calculated.", "No site between the atoms was calculated. Each relaxation kept its starting symmetry, so a lower form with less would have been missed. Zero-point motion and the entropy of vibrations are left out.", "The values leave out spin–orbit coupling.", "The remaining notes are on the crystal's structure and ground state.", "A real form can lie above another if it is made at high pressure or temperature. DFT can also misrank two forms, as r²SCAN puts rutile above anatase, and hcp Co above bcc."], "values": {"replaces": "W", "heat_of_solution_from_its_element_eV": 1.28, "chemical_potential_of_the_replaced_atom_for_that_heat_from_its_element_eV": 0.0, "heat_of_solution_at_saturation_eV": 1.28, "change_of_volume_Å3_per_solute_atom": 3.8}, "structure": {"cell": {"a": 2.852, "c": 2.891}, "sites": [["W", "1a", 0, 0, 0], ["N", "1d", "1/3", "2/3", 0.5]], "relaxed_in": "r²SCAN", "starting_structure": "a calculated one from the Materials Project"}, "ground_state": {"method": "r²SCAN", "program": "dft", "energy_above_hull_meV_per_atom": 326, "magnetic_order": "none"}, "notes_on_the_results": {"notes": ["Its heat of solution on W is 1.28 eV, counted from Ge (space group Fd-3m). By these energies the host can't form from its gas at 1000 K and 1 bar, so that is in the growth that needs the least of it, with a chemical potential, counted from the element at 0 K, of 0.00 eV for W, in equilibrium with elemental W. It would be 2.30 eV on N. None of the compounds of Ge that were calculated would form first in that growth, so the heat at saturation is the same. The higher that is, the less dissolves. The host lies 313 meV per atom above its competing phases, which set the chemical potentials. Its own atoms' are on average that much higher, and one element's may be several times that, which would shift the heats.", "Relaxing moves the nearest atoms: 6 N by 0.14 Å outwards on average. By the cell's stress and the host's bulk modulus, each atom of Ge would swell the crystal by 3.8 Å³, or 38% of a mean atom's volume. For the fixed cell's strain, 0.02 eV has been taken off its energy there. No moment was put on the solute.", "The remaining notes are on the crystal's structure and ground state.", "The crystal lies 326 meV per atom above another structure of this formula, one from OQMD in space group Pm-3m."]}, "run_times": {"this_property": ["Choice of a supercell: 3 s on 16 vCPUs (AMD EPYC).", "r²SCAN single point, 3 runs (2 atoms, 6,912 k-points): 20 to 26 s each on 4 vCPUs (AMD EPYC), summing to 67 s.", "r²SCAN single point, 4 runs (64 atoms): from 44 s (3×3×3 k-mesh, spin-polarised) to 1.9 min (6×6×6 k-mesh) on 16 vCPUs (AMD EPYC), summing to 5.3 min.", "r²SCAN relaxation in a fixed cell, 4 runs (64 atoms, 3×3×3 k-mesh): from 44 s (5 steps) to 78 s (9 steps) on 16 vCPUs (AMD EPYC), summing to 3.6 min.", "Together these used 2.5 vCPU-hours.", "Its runs, timed or not, include those on the perfect crystal, but not any shared ones behind its elements' energies and its competing phases."]}}